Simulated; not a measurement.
{"material": "amorphous Ga₂Si₂O₇ on GaN", "family": "amorphous insulators on GaN and silicon carbide", "design": {"channel": "GaN", "host": "Ga", "guest": "Si", "share": 0.5, "nitrogen": 0}, "what": "one cell of amorphous Ga₂Si₂O₇", "formula": "Ga22O77Si22", "method": "Quenched from the melt with the learned potential PET-MAD, which also gave the vibrations, and relaxed with its cell in r²SCAN (our DFT code). The gap with vibrations is from one snapshot, so its difference from the gap at rest is noisy. A gap is at Γ. It passes over one filled level for every 20 anions, and up to as many empty ones that are spread over fewer than ten atoms. The optical permittivity is from r²SCAN in VASP.", "check_against_measurements": {"summary": "Barriers for holes were compared with 18 photoemission values from three groups, mostly of simple oxides on GaN. A change of insulator within one group's values was 0.63 eV off, against 1.03 eV for predicting no change, but among the metal oxides alone it was hardly better than predicting no change. Barriers for electrons failed the same check (1.6 eV off, no better than no change), and oxynitrides, the interface's own dipole and the other properties are unchecked.", "properties": {"barrier for holes": {"bar": "missed, with an error in a change of 0.63 eV, where 0.5 was allowed and predicting no change gives 1.03", "least_change_taken_as_resolved": "0.65 eV"}}, "failed": {"barrier for electrons": "an error in a change of 1.63 eV, against a bar of 0.50 and 1.60 for predicting no change"}}, "known_limit": "Against 12 measured cases on GaN and SiC, ten of this method's conduction edges were within about 0.8 eV, as often high as low. MgO's was about 3 eV too low, and that of an oxide of Al and Ti 1.5 eV too high. So a change in the barrier for electrons between insulators was no better than predicting none.", "caveats": ["By our own rule, a cell is partly crystallised if its cations' strongest Bragg peak is over half a perfect crystal's. Glassy ones have 0.15 to 0.4 of it, and some lie between.", "The hybrid's gaps of these glasses can miss those of real films by about 2 eV either way. Silica's is 9.9 eV against a measured 8.9 (Afanas'ev and Stesmans, 2000), and MgO's barriers on GaN are 2.3 eV for holes and 0.1 for electrons, against a measured 1.2 and 2.8 (Supardan and colleagues, 2019)."], "quench_ps": 14.1, "partly_crystallised": false, "density_g_cm3": 3.264, "optical_permittivity_zz": 2.507, "gap_ev": {"r2scan": 3.738, "hse06": 4.945, "dielectric_dependent_pbe0": 7.257, "dielectric_dependent_pbe0_with_vibrations": 6.892}, "cations": {"Ga": {"anions_around": 4.182, "median_bond_angstrom": 1.864}, "Si": {"anions_around": 4.0, "median_bond_angstrom": 1.624}}, "largest_force_left_ev_angstrom": 0.037, "structure_from_learned_potential": {"lattice_angstrom": [[11.984, 0.0, 0.0], [0.0, 11.984, 0.0], [0.0, 0.0, 11.984]], "sites_fractional": [["O", 0.7163, 0.1748, 0.8044], ["O", 0.3139, 0.4654, 0.2116], ["O", 0.43, 0.3995, 0.8582], ["O", 0.1773, 0.3344, 0.5441], ["O", 0.6688, 0.3278, 0.638], ["O", 0.6188, 0.6635, 0.2003], ["O", 0.2033, 0.2293, 0.3522], ["Si", 0.9959, 0.0099, 0.9216], ["O", 0.7915, 0.2472, 0.9929], ["O", 0.747, 0.0407, 0.1114], ["O", 0.5138, 0.6842, 0.4041], ["O", 0.5126, 0.8766, 0.6971], ["O", 0.8495, 0.5049, 0.2793], ["O", 0.5114, 0.1248, 0.3968], ["Ga", 0.149, 0.4526, 0.6496], ["O", 0.7205, 0.7003, 0.3984], ["Si", 0.7232, 0.8335, 0.3796], ["Ga", 0.6081, 0.9408, 0.5993], ["O", 0.1091, 0.0853, 0.8826], ["Si", 0.0519, 0.9795, 0.1632], ["O", 0.4917, 0.5633, 0.7202], ["Si", 0.324, 0.6725, 0.9251], ["Si", 0.3895, 0.087, 0.095], ["Ga", 0.8813, 0.8925, 0.5781], ["Si", 0.8289, 0.4321, 0.1712], ["O", 0.0154, 0.1982, 0.4629], ["Ga", 0.0918, 0.2292, 0.7968], ["O", 0.151, 0.5955, 0.5821], ["O", 0.0648, 0.1592, 0.6688], ["Ga", 0.9312, 0.4787, 0.4015], ["Ga", 0.9584, 0.4309, 0.7989], ["Ga", 0.7111, 0.1874, 0.6559], ["O", 0.3116, 0.435, 0.672], ["O", 0.9786, 0.4828, 0.6543], ["Si", 0.9596, 0.741, 0.3903], ["O", 0.1205, 0.8682, 0.1338], ["Ga", 0.2073, 0.7232, 0.652], ["O", 0.7054, 0.4657, 0.1223], ["O", 0.6265, 0.7102, 0.6004], ["O", 0.6423, 0.7293, 0.8148], ["Si", 0.1105, 0.2911, 0.4298], ["O", 0.2088, 0.0119, 0.3871], ["Ga", 0.3544, 0.9159, 0.6655], ["O", 0.8235, 0.2974, 0.2053], ["O", 0.9009, 0.5473, 0.8749], ["Ga", 0.0802, 0.7568, 0.8892], ["O", 0.3567, 0.446, 0.4304], ["O", 0.0556, 0.3985, 0.3736], ["O", 0.8936, 0.0769, 0.8692], ["Si", 0.4748, 0.1187, 0.5274], ["Ga", 0.3788, 0.279, 0.9206], ["O", 0.4406, 0.2981, 0.2929], ["Ga", 0.0702, 0.7286, 0.158], ["Ga", 0.6262, 0.941, 0.1149], ["O", 0.4896, 0.9997, 0.1075], ["O", 0.7161, 0.8843, 0.2533], ["O", 0.7996, 0.6478, 0.0561], ["O", 0.3329, 0.1043, 0.2176], ["Si", 0.6791, 0.5966, 0.0981], ["O", 0.1121, 0.3832, 0.7907], ["O", 0.0128, 0.6743, 0.0133], ["Ga", 0.8211, 0.0068, 0.2453], ["Si", 0.2981, 0.5936, 0.1682], ["O", 0.4284, 0.2062, 0.0378], ["O", 0.4463, 0.7348, 0.8998], ["O", 0.2978, 0.9904, 0.7875], ["O", 0.5951, 0.0961, 0.5986], ["Si", 0.5512, 0.2259, 0.316], ["Ga", 0.9954, 0.6341, 0.6235], ["O", 0.9854, 0.023, 0.0533], ["O", 0.5133, 0.4995, 0.2838], ["O", 0.9954, 0.9918, 0.5499], ["O", 0.5957, 0.6105, 0.9932], ["O", 0.2643, 0.2041, 0.8503], ["Si", 0.4021, 0.425, 0.3064], ["O", 0.8011, 0.1069, 0.3535], ["O", 0.4068, 0.0068, 0.5515], ["Ga", 0.69, 0.3872, 0.5072], ["O", 0.226, 0.7625, 0.9269], ["Si", 0.5099, 0.6336, 0.2775], ["O", 0.0823, 0.7021, 0.7459], ["O", 0.1747, 0.6309, 0.1955], ["Si", 0.9754, 0.1303, 0.5744], ["O", 0.0054, 0.8864, 0.8762], ["O", 0.6497, 0.295, 0.3837], ["O", 0.928, 0.2806, 0.8277], ["Si", 0.908, 0.5828, 0.0052], ["O", 0.0648, 0.7957, 0.4512], ["Si", 0.5791, 0.7325, 0.9372], ["O", 0.6436, 0.9038, 0.4571], ["O", 0.8393, 0.3648, 0.4592], ["Ga", 0.3379, 0.3513, 0.5425], ["O", 0.3013, 0.58, 0.8276], ["Si", 0.39, 0.4935, 0.7695], ["O", 0.2085, 0.8738, 0.6022], ["O", 0.3925, 0.6743, 0.2263], ["O", 0.9428, 0.6229, 0.4647], ["O", 0.9227, 0.4674, 0.0771], ["O", 0.3297, 0.5987, 0.0369], ["O", 0.9589, 0.7168, 0.2611], ["O", 0.6252, 0.8305, 0.0131], ["O", 0.7522, 0.9103, 0.6612], ["Ga", 0.1332, 0.928, 0.4832], ["Ga", 0.7266, 0.1968, 0.1156], ["Si", 0.826, 0.1949, 0.8749], ["Ga", 0.7388, 0.7587, 0.7022], ["O", 0.4183, 0.2311, 0.5716], ["Ga", 0.4995, 0.7162, 0.7099], ["O", 0.9589, 0.9526, 0.2557], ["O", 0.883, 0.7457, 0.6477], ["Si", 0.2509, 0.0681, 0.8812], ["O", 0.8589, 0.8414, 0.426], ["O", 0.1223, 0.0882, 0.2006], ["O", 0.6036, 0.1908, 0.1989], ["Si", 0.2196, 0.1066, 0.2922], ["Ga", 0.8043, 0.2534, 0.3574], ["O", 0.6357, 0.521, 0.4916], ["O", 0.3517, 0.7531, 0.6808], ["Si", 0.6229, 0.6491, 0.4777], ["O", 0.2941, 0.0417, 0.0054], ["O", 0.8453, 0.1395, 0.5978]]}, "structure_after_r2scan": {"lattice_angstrom": [[11.919, 0.013, 0.27], [0.013, 11.889, -0.047], [0.27, -0.047, 12.155]], "sites_fractional": [["O", 0.7131, 0.1607, 0.8018], ["O", 0.3144, 0.4637, 0.2149], ["O", 0.4417, 0.3962, 0.8474], ["O", 0.1778, 0.3331, 0.5468], ["O", 0.6766, 0.3292, 0.6424], ["O", 0.6088, 0.6722, 0.1982], ["O", 0.2104, 0.2273, 0.3558], ["Si", 0.0011, 0.019, 0.9291], ["O", 0.7691, 0.2496, 0.9881], ["O", 0.7487, 0.0395, 0.1098], ["O", 0.51, 0.686, 0.408], ["O", 0.5092, 0.878, 0.6927], ["O", 0.8544, 0.5021, 0.2784], ["O", 0.5064, 0.1206, 0.4014], ["Ga", 0.1465, 0.4512, 0.6523], ["O", 0.7186, 0.6947, 0.3923], ["Si", 0.7249, 0.8296, 0.3762], ["Ga", 0.61, 0.9409, 0.5963], ["O", 0.1114, 0.1025, 0.8856], ["Si", 0.0552, 0.9831, 0.1649], ["O", 0.4902, 0.5645, 0.7138], ["Si", 0.3276, 0.6682, 0.9318], ["Si", 0.3929, 0.0886, 0.089], ["Ga", 0.8828, 0.8918, 0.5708], ["Si", 0.827, 0.4351, 0.1704], ["O", 0.0191, 0.1982, 0.4658], ["Ga", 0.0682, 0.2275, 0.7938], ["O", 0.1519, 0.5944, 0.5828], ["O", 0.0569, 0.1523, 0.6693], ["Ga", 0.9329, 0.4754, 0.3975], ["Ga", 0.951, 0.4352, 0.8005], ["Ga", 0.7105, 0.1851, 0.6564], ["O", 0.3087, 0.4377, 0.6747], ["O", 0.9766, 0.4838, 0.6578], ["Si", 0.9623, 0.7365, 0.3895], ["O", 0.1243, 0.871, 0.1314], ["Ga", 0.2076, 0.7222, 0.6517], ["O", 0.7034, 0.4724, 0.1297], ["O", 0.6272, 0.7092, 0.5961], ["O", 0.643, 0.7262, 0.8087], ["Si", 0.1154, 0.2911, 0.4332], ["O", 0.2167, 0.0062, 0.382], ["Ga", 0.3496, 0.9162, 0.6693], ["O", 0.8189, 0.2984, 0.1995], ["O", 0.8982, 0.5542, 0.8781], ["Ga", 0.0858, 0.7596, 0.8898], ["O", 0.3491, 0.453, 0.4318], ["O", 0.0624, 0.3987, 0.3778], ["O", 0.8953, 0.0819, 0.8808], ["Si", 0.4737, 0.1233, 0.5328], ["Ga", 0.398, 0.2742, 0.9143], ["O", 0.4381, 0.2986, 0.3021], ["Ga", 0.072, 0.7305, 0.1538], ["Ga", 0.6286, 0.9399, 0.1065], ["O", 0.4912, 0.9968, 0.0955], ["O", 0.7196, 0.8799, 0.2523], ["O", 0.7993, 0.6545, 0.0617], ["O", 0.3377, 0.1052, 0.2128], ["Si", 0.6763, 0.6025, 0.0998], ["O", 0.1034, 0.3789, 0.7903], ["O", 0.0132, 0.678, 0.0136], ["Ga", 0.8192, 0.0046, 0.2413], ["Si", 0.2983, 0.5923, 0.1717], ["O", 0.4398, 0.2073, 0.0347], ["O", 0.45, 0.7316, 0.899], ["O", 0.2843, 0.9785, 0.7949], ["O", 0.5941, 0.097, 0.597], ["Si", 0.547, 0.2232, 0.3227], ["Ga", 0.9969, 0.6342, 0.6209], ["O", 0.9932, 0.0346, 0.0593], ["O", 0.511, 0.5024, 0.2848], ["O", 0.9998, 0.9886, 0.5436], ["O", 0.601, 0.6099, 0.9926], ["O", 0.2917, 0.2002, 0.8426], ["Si", 0.3991, 0.4272, 0.3095], ["O", 0.8003, 0.1079, 0.3475], ["O", 0.3949, 0.02, 0.5646], ["Ga", 0.6859, 0.3851, 0.5098], ["O", 0.2269, 0.7562, 0.9367], ["Si", 0.5032, 0.6376, 0.2822], ["O", 0.0815, 0.7034, 0.7487], ["O", 0.1709, 0.6268, 0.1896], ["Si", 0.9752, 0.126, 0.5718], ["O", 0.0172, 0.8949, 0.8848], ["O", 0.6448, 0.2931, 0.3877], ["O", 0.9125, 0.2837, 0.8238], ["Si", 0.9078, 0.5881, 0.0065], ["O", 0.0657, 0.7922, 0.449], ["Si", 0.5828, 0.7297, 0.9332], ["O", 0.643, 0.9013, 0.455], ["O", 0.8363, 0.3629, 0.4539], ["Ga", 0.3385, 0.3573, 0.5433], ["O", 0.3039, 0.5721, 0.8396], ["Si", 0.3913, 0.491, 0.7686], ["O", 0.2124, 0.8692, 0.5958], ["O", 0.3831, 0.6747, 0.2386], ["O", 0.9438, 0.6187, 0.4634], ["O", 0.9206, 0.4697, 0.0731], ["O", 0.3431, 0.6007, 0.0443], ["O", 0.9621, 0.7145, 0.2618], ["O", 0.6312, 0.8297, 0.0047], ["O", 0.7512, 0.9094, 0.6551], ["Ga", 0.1406, 0.9222, 0.4793], ["Ga", 0.7226, 0.1967, 0.1175], ["Si", 0.8148, 0.1929, 0.8753], ["Ga", 0.7378, 0.7569, 0.6936], ["O", 0.4316, 0.2462, 0.5705], ["Ga", 0.4966, 0.718, 0.7124], ["O", 0.9573, 0.9512, 0.2534], ["O", 0.886, 0.7462, 0.6429], ["Si", 0.2553, 0.0742, 0.8811], ["O", 0.8584, 0.8361, 0.425], ["O", 0.1245, 0.0899, 0.2081], ["O", 0.6006, 0.1857, 0.2058], ["Si", 0.2246, 0.105, 0.2922], ["Ga", 0.7997, 0.255, 0.3511], ["O", 0.6256, 0.5169, 0.4894], ["O", 0.3467, 0.7528, 0.6927], ["Si", 0.6191, 0.6468, 0.4753], ["O", 0.2943, 0.0488, 0.0046], ["O", 0.8429, 0.1298, 0.5938]]}, "run_times": ["r²SCAN and HSE06 on the channel's crystal in our DFT code (4 atoms): 11 s on 16 vCPUs (Intel Xeon).", "melt, quench and vibrations of the glass with PET-MAD, 6 runs (121 atoms): 2,472 to 2,570 s each on 4 vCPUs (AMD EPYC).", "r²SCAN relaxation of the glass in our DFT code, 6 runs (121 atoms): 271 to 536 s each on 16 vCPUs (AMD EPYC, Intel Xeon).", "levels of the glass in our DFT code, once with HSE06 and twice with dielectric-dependent PBE0, 6 runs (121 atoms): 306 to 722 s each on 16 vCPUs (AMD EPYC).", "melt and quench of the insulator on the channel with PET-MAD, 10 runs (298 atoms): 1,031 to 2,038 s each on 16 vCPUs (AMD EPYC, Intel Xeon).", "r²SCAN relaxation of the stack in our DFT code, 10 runs (388 atoms): 245 to 901 s each on 16 vCPUs (AMD EPYC, Intel Xeon)."]}